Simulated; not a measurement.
{"formula": "Ca3TaO6", "space_group": "R-3", "property": "electric field gradients and quadrupole couplings", "method": {"name": "r²SCAN", "program": "dft", "known_error": "In our tests on 74 crystals, none a known magnet or with a U, 83 quadrupole couplings lay typically 10% from the measured ones, but small ones can be far off, and in four salts with nearly degenerate d orbitals Fe's Mössbauer splittings were mostly 1.6 to 3 times too large."}, "notes": ["The gradients are for atoms at rest. Vzz is the tensor's principal value of largest size. A coupling is the size of eQVzz/h, for the isotope's tabulated quadrupole moment Q (Stone, IAEA, INDC(NDS)-0833, 2021). A site's number counts its element's sites in the structure's order.", "Spin–orbit coupling is left out, which can move the gradients at and beside Ta. In our tests it moved some heavy elements' by next to nothing, and Bi's in Bi₂Se₃ by over half.", "The gradients are those of the magnetic state, whose order, uneven filling of the orbitals or slight distortion can give a site a gradient or an asymmetry that the structure's symmetry forbids. Where it makes a site's atoms differ, the largest is given. An NQR line leaves out the hyperfine field of that order, which would split it.", "The remaining notes are on the crystal's structure and ground state.", "Without a U, r²SCAN can turn an insulating oxide or halide with moments into a metal.", "r²SCAN can give a metal moments that are too large, or that the real one lacks, and can choose the wrong order."], "caution": "Some of these results are doubtful; see the notes after them.", "structure": {"cell": {"a": 9.479, "c": 11.057}, "sites": [["Ca", "18f", 0.0396, 0.2688, 0.206], ["Ta", "3a", 0, 0, 0], ["Ta", "3b", 0, 0, 0.5], ["O", "18f", 0.0259, 0.179, 0.892], ["O", "18f", 0.0284, 0.1905, 0.4038]], "relaxed_in": "r²SCAN", "starting_structure": "a calculated one from the Alexandria database"}, "values": {"sites": {"Ca": {"Vzz_1e21_V_per_m2": -1.83, "asymmetry": 0.2, "isotope": "43Ca", "quadrupole_coupling_size_MHz": 1.81, "highest_NQR_line_MHz": 0.386}, "Ta1": {"Vzz_1e21_V_per_m2": -9.18, "asymmetry": 0.0, "isotope": "181Ta", "quadrupole_coupling_size_MHz": 703, "highest_NQR_line_MHz": 151}, "Ta2": {"Vzz_1e21_V_per_m2": 18.2, "asymmetry": 0.0, "isotope": "181Ta", "quadrupole_coupling_size_MHz": 1394, "highest_NQR_line_MHz": 299}, "O1": {"Vzz_1e21_V_per_m2": 2.25, "asymmetry": 0.71, "Vzz_axis": "at 87° to its shortest bond (to Ta)", "isotope": "17O", "quadrupole_coupling_size_MHz": 1.4, "highest_NQR_line_MHz": 0.387}, "O2": {"Vzz_1e21_V_per_m2": -2.22, "asymmetry": 0.95, "Vzz_axis": "towards a neighbouring Ta", "isotope": "17O", "quadrupole_coupling_size_MHz": 1.37, "highest_NQR_line_MHz": 0.367}}}, "ground_state": {"method": "r²SCAN", "program": "dft", "energy_above_hull_meV_per_atom": 93, "magnetic_order": "ferromagnetic", "kind_of_order_is_decided_in_this_method": false}, "notes_on_the_results": {"notes": ["By Löwdin's projections, O1's p orbital along the axis of Vzz holds 1.62 electrons, and the two across it 1.67 each on average; O2's p orbital along the axis of Vzz holds 1.68 electrons, and the two across it 1.64 each on average. These counts move charge from anions to cations, so they compare only between sites with like neighbours, and to about 0.03 electron. In our tests an imbalance of under 0.2 electron followed the gradient poorly.", "At Ca, Ta1 and Ta2, a coarser mesh of k-points may change the gradient by up to a quarter, or by 0.04 × 10²¹ V/m² where it is small.", "Where the asymmetry is near 1, Vzz's sign and axis say little.", "The remaining notes are on the crystal's structure and ground state.", "The magnetic order is undecided, since the lowest states are too close to rank with confidence."]}, "run_times": {"this_property": ["r²SCAN single point with electric field gradients, 2 runs (20 atoms, spin-polarised): 35 s (324 k-points) and 92 s (686 k-points) on 16 vCPUs (AMD EPYC).", "r²SCAN single point (20 atoms, 324 k-points, spin-polarised): 46 s on 16 vCPUs (AMD EPYC).", "Together these used 46 vCPU-minutes."]}}